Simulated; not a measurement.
{"formula": "In4Sn5Bi", "space_group": "P4/mmm", "property": "optical response and colour of a metal", "method": {"name": "r²SCAN", "program": "dft", "known_error": "In our tests on 21 metals, its reflectance near 633 nm missed the measured one by 4 percentage points in the median, but by 19 to 28 in copper, TiN and AuAl₂, and in an earlier test by 38 in VN."}, "notes": ["The spectrum is that of independent particles, without local fields or spin–orbit coupling. The free electrons' damping isn't calculated, but taken as 0.1 eV. The transitions between bands are smeared by 0.1 eV, and their lifetimes, which would smooth peaks and dips, are left out.", "A reflectance is a flat surface's at normal incidence, and the colour is that of its mirror reflection in daylight. They and ε are means over polarisations. The film is free-standing and has that mean ε, and the sunlight is AM1.5G. The sphere is far smaller than the wavelength, and a value for a range is a mean over photon energy.", "The lowest plasmon is taken as the first energy at which ε₁ rises through zero with an ε₂ under 2, or under 5 if that zero is sharp. The strongest peak of energy loss can lie far higher. Over 8 eV ε₁ often grazes zero, so the plasmon can be many eV wide, and another zero could have counted. Its energy hasn't been tested against measurement.", "The remaining notes are on the crystal's structure and ground state.", "r²SCAN puts grey tin, the reference for Sn, about 0.1 eV per atom too far below white tin, the metal (against the real difference in Mehl et al., arXiv:2010.07168). So a metal's formation energy can be about 0.1 eV too high for each Sn atom, as our fit to measured intermetallics also finds, with a wide scatter. That changes its energy above the hull only where elemental Sn is a competing phase."], "values": {"unscreened_plasma_energy_of_free_electrons_eV": 8.37, "least_unscreened_plasma_energy_over_polarisations_eV": 7.37, "polarisation_of_plasmon_and_onset": "across c", "lowest_plasmon_eV": 12.27, "interband_onset_eV": null, "reflectance_percent": {"450 nm": 85, "550 nm": 85, "633 nm": 83, "650 nm": 83}, "permittivity_at_633_nm": {"ε1": -35, "ε2": 25}, "interband_ε2": {"0.5 eV": 197, "0.75 eV": 96, "1 eV": 62, "1.25 eV": 38, "1.5 eV": 29, "2 eV": 24, "3 eV": 8.3, "5 eV": 1.4}, "plasmonic_quality_−ε1/ε2_at_633_nm": 1.4, "colour_CIELAB": {"L*": 94, "a*": -1, "b*": 0, "C*": 1}, "sunlight_absorbed_by_an_opaque_piece_percent": 13, "daylight_through_a_10_nm_film_percent": 12, "width_of_hyperbolic_range_eV": 0.0, "absorption_of_a_small_sphere_in_water_um2_per_um3": {"400 to 700 nm": 5.0, "700 to 1350 nm": 1.2}, "mean_interband_ε2_from_800_to_2500_nm": 73}, "structure": {"cell": {"a": 3.425, "c": 23.349}, "sites": [["In", "2g", 0, 0, 0.0986], ["In", "2g", 0, 0, 0.2941], ["Sn", "1c", 0.5, 0.5, 0], ["Sn", "2h", 0.5, 0.5, 0.1966], ["Sn", "2h", 0.5, 0.5, 0.3924], ["Bi", "1b", 0, 0, 0.5]], "relaxed_in": "r²SCAN", "starting_structure": "a calculated one from the Alexandria database"}, "ground_state": {"method": "r²SCAN", "program": "dft", "energy_above_hull_meV_per_atom": 165, "magnetic_order": "none"}, "notes_on_the_results": {"notes": ["The free electrons' plasma energy is 8.37 eV (8.8 across c and 7.4 along c). The plasmon is given for light polarised across c, where the crystal conducts best. With the transitions between bands, the lowest plasmon lies at 12.27 eV, where that polarisation's ε₁ rises through zero and ε₂, with the free electrons' part, is 0.21.", "For light polarised across c, the ε₂ of the transitions between bands is already over 1 at 0.3 eV, the lowest energy that is looked at, so no onset is given. A clear window, in which it stays under 1 just above the plasmon, is looked for only where the plasmon lies under 5 eV.", "At 633 nm, depending on the polarisation, it reflects 84% across c and 81% along c, a contrast of 3 points.", "The absorption of a small sphere of it in water has no strong, clear peak between 0.5 and 5 eV, but rises to 54 μm² per μm³ by 5 eV. The sphere's plasmon needs ε₁ near −3.5 and a small ε₂."]}, "run_times": {"this_property": ["r²SCAN single point with independent-particle optics (10 atoms, 242 k-points, 150 bands, k·p interpolation between the k-points): 2.8 min on 4 vCPUs (AMD EPYC)."]}}